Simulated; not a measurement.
{"formula": "C17H15BrOS", "space_group": "P2_1", "property": "effective masses", "method": {"name": "r²SCAN+rVV10 without spin–orbit coupling or phonons, as the bare bands' conductivity masses, averaged over each edge's carriers at 300 K", "program": "The DFT code and BoltzTraP2 26.3.1"}, "notes": ["A carrier's mass is the harmonic mean over directions.", "The distance to the next band is the least at one k-point, among the states within 0.1 eV of the edge.", "A density-of-states mass gives the effective density of states at 300 K, and can lie under the conductivity mass where a band isn't parabolic.", "Coordinates of k are in the reciprocal axes of the conventional cell.", "The remaining notes are on the crystal's structure and ground state.", "In a crystal of molecules, the gap in r²SCAN+rVV10 was typically 35 to 45% narrower than by G₀W₀ in our tests."], "values": {"electron_mass_mₑ": 12, "electron_masses_by_direction_mₑ": {"at 3° from a": 5.2, "along b": 33, "at 3° from the normal to the ab plane": 35}, "electron_density_of_states_mass_mₑ": 11, "effective_density_of_conduction_states_at_300_K_per_cm3": 8.6e+20, "conduction_bottom_at": "near k = (0, 0.33, 0)", "distance_to_the_next_conduction_band_eV": 0.0, "hole_mass_mₑ": 8.6, "hole_masses_by_direction_mₑ": {"at 16° from a": 5.5, "at 16° from the normal to the ab plane": 9.7, "along b": 16}, "hole_density_of_states_mass_mₑ": 7.4, "effective_density_of_valence_states_at_300_K_per_cm3": 5e+20, "valence_top_at": "zone-boundary point k = (0.5, 0, −0.5)", "distance_to_the_next_valence_band_eV": 0.0}, "structure": {"cell": {"a": 5.111, "b": 10.43, "c": 13.313, "beta": 99.36}, "sites": [["C", "2a", -0.0017, 0, 0.3098], ["C", "2a", 0.0305, 0.3196, 0.2481], ["C", "2a", 0.0621, 0.6312, 0.5394], ["C", "2a", 0.0922, 0.1568, 0.8731], ["C", "2a", 0.0754, 0.7721, 0.1186], ["C", "2a", 0.0799, 0.875, 0.1847], ["C", "2a", 0.1284, 0.5243, 0.6025], ["C", "2a", 0.1752, 0.0662, 0.2612], ["C", "2a", 0.1814, 0.6511, 0.4544], ["C", "2a", 0.2321, 0.9853, 0.1802], ["C", "2a", 0.2382, 0.786, 0.045], ["C", "2a", 0.3187, 0.4378, 0.5775], ["C", "2a", 0.3695, 0.5642, 0.4323], ["C", "2a", 0.3958, -0.005, 0.1062], ["C", "2a", 0.3981, 0.8946, 0.0377], ["C", "2a", 0.4396, 0.4573, 0.4928], ["C", "2a", 0.4352, 0.4016, 0.0452], ["H", "2a", 0.0347, 0.1106, 0.799], ["H", "2a", 0.0341, 0.8117, 0.8339], ["H", "2a", 0.073, 0.0871, 0.9324], ["H", "2a", 0.0886, 0.1976, 0.4443], ["H", "2a", 0.0963, 0.4172, 0.2669], ["H", "2a", 0.1317, 0.7954, 0.7114], ["H", "2a", 0.1246, 0.7325, 0.405], ["H", "2a", 0.3014, 0.1834, 0.8796], ["H", "2a", 0.2429, 0.7082, -0.009], ["H", "2a", 0.2638, 0.4638, 0.0236], ["H", "2a", 0.3733, 0.3548, 0.6253], ["H", "2a", 0.4143, 0.8901, 0.5259], ["H", "2a", 0.3635, 0.3071, 0.0632], ["H", "2a", 0.5193, 0.0791, 0.1032], ["H", "2a", 0.5488, 0.4394, 0.1159], ["O", "2a", 0.0618, 0.3833, 0.737], ["S", "2a", 0.3158, 0.2177, 0.2881], ["Br", "2a", 0.468, 0.0912, 0.6846]], "relaxed_in": "r²SCAN+rVV10", "starting_structure": "a measured one from the Crystallography Open Database"}, "ground_state": {"method": "r²SCAN+rVV10", "program": "dft", "energy_above_hull_meV_per_atom": 167, "magnetic_order": "none"}, "notes_on_the_results": {"notes": ["The remaining notes are on the crystal's structure and ground state.", "Its volume ends 7% smaller than in the measured structure from which it began. The calculation leaves out thermal and zero-point expansion."], "on_the_method": {"known_error": "We have no test on crystals of molecules or on bands as narrow as its electrons' and holes', whose masses depend strongly on the functional, and whose real carriers often hop as small polarons."}}, "run_times": {"this_property": ["r²SCAN+rVV10 single point with band energies, 6 runs (70 atoms, 16 k-points): from 13 s (bands at 1 k-point) to 3.4 min (bands at 320 k-points) on 16 vCPUs (Intel Xeon), summing to 10 min.", "BoltzTraP2, band interpolation and Boltzmann transport (70 atoms, 6 bands, 265 irreducible k-points): 3 s on 4 vCPUs (Intel Xeon).", "Together these used 2.7 vCPU-hours."]}}